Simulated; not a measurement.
{"formula": "ScNi9Al2", "space_group": "P4/mmm", "property": "magnetic ground state among collinear orders", "method": {"name": "r²SCAN", "program": "dft", "known_error": "On metals of V to Ni other than oxides and halides in our tests, it told rightly whether a magnet has a net moment or is an antiferromagnet in 82 of 96, made strong magnets' net moments 14% too large on average, and gave moments to 13 of 22 that have no magnetic order. Its competing phases and elements may have used any of our builds. Put on one zero, their energies agreed within 0.13 meV per atom in nine of ten, but about one magnetic run in fifty ended in another state."}, "notes": ["The moments are spins alone, and a site's is that within a sphere whose radius is about 0.4 of its atom's shortest bond.", "A label such as Ni1 counts that element's sites, in the structure's order.", "Moments that are too large can reverse the polarisation's sign, as they do in iron.", "This is the lowest state found from 18 collinear starts. The list's distances and energies, per Ni, are from rougher runs with fewer k-points, on the structure relaxed from parallel spins.", "In our tests r²SCAN made most magnetic metals' net moments too large, a few by over half. A weak moment can be several times too large, and even a large one may not be real."], "caution": "Some of these results are doubtful; see the notes after them.", "structure": {"cell": {"a": 3.591, "c": 10.629}, "sites": [["Sc", "1a", 0, 0, 0], ["Ni", "1c", 0.5, 0.5, 0], ["Ni", "2e", 0, 0.5, 0.5], ["Ni", "2h", 0.5, 0.5, 0.3384], ["Ni", "4i", 0, 0.5, 0.1784], ["Al", "2g", 0, 0, 0.3388]], "relaxed_in": "r²SCAN", "starting_structure": "a calculated one from the Alexandria database"}, "values": {"magnetic_order": "ferromagnetic", "kind_of_order_is_decided_in_this_method": true, "net_moment_μB_per_formula_unit": 2.32, "magnetisation_T": 0.2, "site_moments_μB": {"Sc": -0.08, "Ni1": 0.22, "Ni2": 0.34, "Ni3": 0.38, "Ni4": 0.32, "Al": -0.03}, "spin_polarisation_at_fermi_level_percent": -69, "list_of_orders": [{"order": "parallel spins", "energy_meV_per_magnetic_atom": 0}, {"order": "spins opposed in all of the Ni2–Ni4 pairs at 3.42 Å (0.2 μB on only 7/9 of the Ni)", "energy_meV_per_magnetic_atom": 19.9}, {"order": "no moments", "energy_meV_per_magnetic_atom": 21}]}, "ground_state": {"method": "r²SCAN", "program": "dft", "energy_above_hull_meV_per_atom": 12}, "notes_on_the_results": {"notes": ["By their coarse meshes of k-points, the list's energies can be several meV off.", "The polarisation is averaged over about 0.1 eV, and is negative since it favours the minority spin.", "DFT often gives a metal weak moments that the real one lacks, so this one's may not be real."]}}